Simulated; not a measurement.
{"formula": "BiTiS3", "space_group": "Pnma", "property": "orbital make-up of the electronic states", "method": {"name": "r²SCAN+rVV10, with Löwdin's projections of the states", "program": "our DFT code", "known_error": "In our tests on 61 crystals, our DFT code and VASP agreed within 0.05 eV on a centre and 1 point on a share nine times in ten, but another choice of orbitals often changes a share by 10 to 60% of itself, and typically moves a centre by 0.1 eV, or by 0.3 for an early metal's d and 0.7 for a metal's p."}, "notes": ["Our DFT code projects the states on free atoms' orbitals, made orthogonal by Löwdin's method, and our own script averages over energy, so counts and shares are approximate.", "A shell's centre is the mean energy of the middle 80% of its filled states, over all its element's atoms, and its marks are the means around their 10% and 90% points. Its count includes its share of the bonds, so a formally empty shell has one too.", "Energies are from the Fermi level, and states are counted down to −17 eV. A shell may have gaps between its marks, so its centre is a mean and needn't be a level. Weight in a distant band can pull a mark far out, and the centre too.", "Densities of states are of both spins, and are converged to about 5%, except beside narrow peaks and in dips. Those at the Fermi level are averaged over about 0.1 eV, so beside a steep edge they take in its tail.", "The rest of the states lies in shells that aren't named, such as most elements' outer s, or in no orbital, as between the atoms. Most metals' empty p shells aren't projected on, so their neighbours' counts and shares take in part of that weight.", "These states are calculated without spin–orbit coupling, which would split Bi 6p.", "The remaining notes are on the crystal's structure and ground state.", "Without a U, r²SCAN+rVV10 can turn an insulating sulfide or selenide with moments into a metal, as r²SCAN did GaV₄S₈ in our tests, though most such metals had no gap in HSE06 either.", "r²SCAN+rVV10 can give a metal moments that are too large, or that the real one lacks, and can choose the wrong order."], "caution": "The crystal's structure or ground state is in some doubt; see the notes after the results.", "structure": {"cell": {"a": 8.617, "b": 3.69, "c": 13.429}, "sites": [["Bi", "4c", 0.0094, 0.25, 0.1583], ["Ti", "4c", 0.1378, 0.25, 0.5412], ["S", "4c", 0.0083, 0.25, 0.3846], ["S", "4c", 0.1722, 0.25, 0.9879], ["S", "4c", 0.2869, 0.25, 0.7045]], "relaxed_in": "r²SCAN+rVV10", "starting_structure": "a calculated one from the Alexandria database"}, "values": {"filled_shells": {"Bi 6s": {"electrons_per_atom": 1.9, "centre_eV": -11.4, "lower_mark_eV": -15.2, "upper_mark_eV": -5.2}, "Bi 6p": {"electrons_per_atom": 2.2, "centre_eV": null, "lower_mark_eV": null, "upper_mark_eV": -2.5}, "Ti 3d": {"electrons_per_atom": 2.7, "centre_eV": -2.89, "lower_mark_eV": null, "upper_mark_eV": -0.3}, "S 3p": {"electrons_per_atom": 4.7, "centre_eV": -3.79, "lower_mark_eV": -5.9, "upper_mark_eV": -2.2}}, "states_at_the_fermi_level_per_eV_per_atom": 0.21, "mean_states_per_eV_per_atom_in_ranges_from_the_fermi_level": {"−1.5 to 0 eV": 0.14, "−0.3 to 0 eV": 0.22, "0 to 0.3 eV": 0.14, "0 to 1.5 eV": 0.61}, "shares_at_the_fermi_level_percent": {"Ti 3d": 76, "S 3p": 11, "Bi 6p": 8, "the rest": 4}, "states_at_the_fermi_level_per_eV_per_atom_of_its_element": {"Bi 6s": 0.003, "Bi 6p": 0.08, "Ti 3d": 0.79, "S 3p": 0.039}}, "ground_state": {"method": "r²SCAN+rVV10", "program": "our DFT code", "energy_above_hull_meV_per_atom": 36, "magnetic_order": "ferromagnetic", "kind_of_order_is_decided_in_this_method": false}, "notes_on_the_results": {"notes": ["Part of Bi 6p lies far down, among the s bands, which pull its lower mark down to −13.6 eV, and can pull its centre too, which comes out at −5.61 eV, so neither is given as a value.", "Part of Ti 3d lies far down, among the s bands, which pull its lower mark down to −7.7 eV, so that isn't given as a value.", "Within 1.5 eV of the Fermi level the density of states, per eV and atom and averaged over about 0.1 eV, is highest (1.10) at +1.00 eV. Unaveraged, it is under 0.002, as in a gap or a very light band, from about −1.27 to −0.87 eV.", "The remaining notes are on the crystal's structure and ground state.", "The magnetic order is undecided, since the lowest states are too close to rank with confidence."]}, "run_times": {"this_property": ["Our DFT code, r²SCAN+rVV10 single point with density of states (20 atoms, 120 k-points, 720-point k-mesh for the density of states, spin-polarised): 2.0 min on 16 vCPUs (AMD EPYC)."]}}